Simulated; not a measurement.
{"formula": "Tl2SeCl6", "space_group": "Fm-3m", "property": "relaxed structure and formation energy", "method": {"name": "r²SCAN+rVV10", "program": "our DFT code"}, "notes": ["A learned potential took the relaxation's first steps, and DFT finished it. No distortion of lower symmetry was looked for, except any that an order of spins or orbitals brings, so the crystal may be unstable against one.", "The values with spin–orbit coupling rest on a further run, with no atom moved. All the others leave it out. In our tests on six compounds, our DFT code and VASP differed by 0.01 eV per atom on average in the coupling's effect on the formation energy.", "The hull is built from a list of measured and predicted phases of these elements, in the same method. Most of those were relaxed by a learned potential and then loosely by DFT, which in a few left the potential's cell as it was.", "Without spin–orbit coupling, which lowers free atoms of Tl, Pb, Bi and Po, the cohesive energy is too high.", "The formation energy is relative to hcp Tl, trigonal Se and Cl₂ molecules.", "Our list of phases has no other structure of this formula, so none was compared.", "Without spin–orbit coupling, the gap in r²SCAN+rVV10 of a halide of Tl or Pb is typically about 10% too narrow."], "structure": {"cell": {"a": 9.779}, "sites": [["Tl", "8c", 0.25, 0.25, 0.25], ["Se", "4a", 0, 0, 0], ["Cl", "24e", 0.2462, 0, 0]], "relaxed_in": "r²SCAN+rVV10", "before_relaxation": {"source": "a calculated one from the Alexandria database", "space_group": "Fm-3m", "cell": {"a": 10.118}, "sites": [["Tl", "8c", 0.25, 0.25, 0.25], ["Se", "4a", 0, 0, 0], ["Cl", "24e", 0.24, 0, 0]]}}, "values": {"formation_energy_eV_per_atom": -0.886, "energy_above_hull_meV_per_atom": 0, "cohesive_energy_eV_per_atom": 2.58, "band_gap_eV": 2.47, "gap_is_direct": false, "least_direct_gap_eV": 2.7, "density_g_per_cm3": 4.97, "volume_Å3_per_atom": 25.98, "magnetic_order": "none", "formation_energy_with_spin_orbit_eV_per_atom": -0.842, "band_gap_with_spin_orbit_eV": 2.45, "least_direct_gap_with_spin_orbit_eV": 2.68, "dimensions_of_bonding": 3, "is_polar": false, "nearest_neighbours_Å": {"Se–Cl": 2.41, "Tl–Cl": 3.46}, "neighbours": {"Tl": "12 Cl at 3.46 Å [TlCl₁₂ cuboctahedron]", "Se": "6 Cl at 2.41 Å [SeCl₆ octahedron]", "Cl": "1 Se at 2.41 Å and 4 Tl at 3.46 Å"}, "lowest_mixture_of_other_formulas": [{"formula": "Tl2Cl3", "space_group": "Pnma", "share_of_atoms": 0.556, "formation_energy_eV_per_atom": -1.147, "structure_is_from": "the Materials Project"}, {"formula": "SeCl4", "space_group": "C2/c", "share_of_atoms": 0.389, "formation_energy_eV_per_atom": -0.523, "structure_is_from": "the Materials Project"}, {"formula": "Se3Cl2", "space_group": "P2_1/c", "share_of_atoms": 0.056, "formation_energy_eV_per_atom": -0.272, "structure_is_by_analogy": true}], "energy_above_that_mixture_meV_per_atom": -31}, "notes_on_the_results": {"notes": ["Through its 12 Cl, Tl shares faces with 6 Tl and 4 Se, and corners with 12 Tl. Through its 6 Cl, Se shares faces with 8 Tl.", "The relaxed crystal is itself among the listed phases, one built by analogy with a form of Tl₂TeCl₆.", "No moments survive from a start with parallel spins.", "The band gap is indirect, from a point near k = (0.8, 0.09, 0.02) to L. The least direct gap lies at L. Here k is in the reciprocal axes of the conventional cell."], "on_the_method": {"known_error": "On compounds with a large volume per atom in our tests, it missed measured formation enthalpies by 0.06 eV per atom and volumes by 1.7% on average. Its competing phases and elements may have used any of our builds. Put on one zero, their energies agreed within 0.13 meV per atom in nine of ten, but about one magnetic run in fifty ended in another state."}}, "run_times": {"relaxation_and_ground_state": ["The learned potential PET-MAD, first guess at the structure, which DFT may not use (9 atoms): 13 s on 4 vCPUs (AMD EPYC).", "Our DFT code, r²SCAN+rVV10 single point, 2 runs (9 atoms): 5 s (4×4×4 k-mesh, spin-polarised) and 7 s (3×3×3 k-mesh) on 4 vCPUs.", "Our DFT code, r²SCAN+rVV10 relaxation (9 atoms, 4×4×4 k-mesh, 6 steps): 17 s on 4 vCPUs (Intel Xeon).", "Our DFT code, r²SCAN+rVV10 relaxation (9 atoms, 6×6×6 k-mesh, 2 steps): 3 s on 16 vCPUs (AMD EPYC).", "Our DFT code, r²SCAN+rVV10 single point with band energies, 3 runs (9 atoms, 4×4×4 k-mesh): from 4 s (bands at 14 k-points) to 11 s (bands at 11 k-points) on 4 vCPUs, summing to 20 s.", "Our DFT code, r²SCAN+rVV10+SOC single point with band energies (9 atoms, 3×3×3 k-mesh, bands at 10 k-points): 8 s on 16 vCPUs (Intel Xeon).", "Together these used 7.1 vCPU-minutes."]}}